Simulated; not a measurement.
{"formula": "VIr7", "space_group": "Fm-3m", "property": "Bader charges", "method": {"name": "r²SCAN, with Bader's analysis of the density", "program": "our DFT code", "known_error": "In our tests on over 100 crystals, our DFT code's and VASP's mean charges of an element differed by 0.01 e in the median, and by about 0.3 e at most, in perchlorates, where our DFT code's match a calculation with all the electrons."}, "notes": ["Sites are numbered by element in the order of the structure's list, and are given only where an element's atoms differ by 0.05 e or more.", "A Bader charge is not an oxidation state: in a salt it's usually smaller, and in an alloy it also counts how the atoms share the space.", "Our own script averages the atoms' charges, and gives any maximum of the density on a bond between two like atoms of a non-metal or metalloid to those atoms.", "Electrons between the atoms, as in an electride, count as an atom's unless the density has a maximum there.", "The values leave out spin–orbit coupling."], "caution": "The crystal's structure or ground state is in some doubt; see the notes after the results.", "values": {"mean_charges_e": {"V": 1.39, "Ir": -0.2}, "charges_of_unlike_sites_e": {"Ir1": 0.0, "Ir2": -0.23}, "mean_basin_volumes_Å3": {"V": 8.6, "Ir": 14.8}}, "structure": {"cell": {"a": 7.659}, "sites": [["V", "4a", 0, 0, 0], ["Ir", "4b", 0.5, 0.5, 0.5], ["Ir", "24d", 0, 0.25, 0.25]], "relaxed_in": "r²SCAN", "starting_structure": "a calculated one from the Alexandria database"}, "ground_state": {"method": "r²SCAN", "program": "our DFT code", "energy_above_hull_meV_per_atom": 18, "magnetic_order": "ferromagnetic"}, "notes_on_the_results": {"notes": ["The remaining notes are on the crystal's structure and ground state.", "DFT often gives a metal weak moments that the real one lacks, so this one's may not be real."]}, "run_times": {"this_property": ["Our DFT code, r²SCAN single point with Bader charges (8 atoms, 1,024 k-points, spin-polarised): 46 s on 4 vCPUs (AMD EPYC)."]}}